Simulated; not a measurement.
{"formula": "Ti8CN7", "space_group": "Fm-3m", "property": "dilute substitutional solute", "of": {"solute": "Si"}, "method": {"name": "r²SCAN supercell, relaxed in a fixed cell and corrected for its strain", "program": "dft", "known_error": "In pure non-magnetic metals, plain r²SCAN missed 22 measured heats of solution by 0.13 eV on average and up to 0.5, 32 changes of volume by 0.6 Å³ and up to 3.8, with transition metals' the worst, and 18 bindings with a vacancy by 0.07 eV and up to 0.2, and all three heats at saturation were 0.3 to 0.7 eV too high; no compound was checked."}, "notes": ["One atom of Si took the place of one of Ti or N or C in a supercell of 96 atoms that repeats every 10.4 Å, and the atoms were relaxed in the fixed cell. Each of five unlike sites was calculated.", "No site between the atoms was calculated. Each relaxation kept its starting symmetry, so a lower form with less would have been missed. Zero-point motion and the entropy of vibrations are left out.", "An element's sites are numbered in the order in which the structure lists them."], "structure": {"cell": {"a": 8.488}, "sites": [["Ti", "8c", 0.25, 0.25, 0.25], ["Ti", "24e", 0.2475, 0, 0], ["C", "4a", 0, 0, 0], ["N", "4b", 0.5, 0.5, 0.5], ["N", "24d", 0, 0.25, 0.25]], "relaxed_in": "r²SCAN", "starting_structure": "an ordered model of a disordered alloy, made by putting other elements into a structure from the Materials Project or the Crystallography Open Database and relaxing it with the learned potential PET-OMat"}, "values": {"replaces": "Ti", "site": ["Ti", "24e", 0.2475, 0, 0], "heat_of_solution_from_its_element_eV": 1.73, "chemical_potential_of_the_replaced_atom_for_that_heat_from_its_element_eV": -2.24, "heat_of_solution_at_saturation_eV": 2.33, "change_of_volume_Å3_per_solute_atom": -3.0}, "ground_state": {"method": "r²SCAN", "program": "dft", "energy_above_hull_meV_per_atom": 1, "magnetic_order": "none"}, "notes_on_the_results": {"notes": ["Its heat of solution on Ti2 is 1.73 eV, counted from Si (space group Fd-3m). That is for the growth of the host that favours the solute most, with a chemical potential, counted from the element at 0 K, of −2.24 eV for Ti, in equilibrium with elemental C and solid TiN from the Materials Project. It would be 1.74 eV on Ti1, 3.84 eV on N1, 3.93 eV on N2 and 4.01 eV on C, in the growth that favours each. So those differences aren't site preferences. In a growth in which the host is poorest in Ti, the Si prefers the site of Ti2 to that of N1 by 3.37 eV. In a growth in which the host is poorest in N, the Si prefers the site of Ti2 to that of N1 by 0.84 eV. In a growth in which the host is poorest in C, the Si prefers the site of Ti2 to that of N1 by 0.84 eV. At saturation the heat on Ti2 is 2.33 eV, with chemical potentials, counted from the elements at 0 K, of 0.00 eV for Si and −1.64 eV for Ti, in equilibrium with solid TiN from the Materials Project and solid SiC from the Materials Project. The higher that is, the less dissolves.", "Relaxing moves the nearest atoms: 1 C by 0.10 Å inwards; 5 N by 0.16 Å inwards on average. By the cell's stress and the host's bulk modulus, each atom of Si would shrink the crystal by 3.0 Å³, or 31% of a mean atom's volume. No moment was put on the solute."]}, "run_times": {"this_property": ["Choice of a supercell: 4 s on 16 vCPUs (Intel Xeon).", "r²SCAN single point, 3 runs (16 atoms, 1,080 k-points): 45 to 64 s each on 4 vCPUs (AMD EPYC), summing to 2.8 min.", "r²SCAN single point, 10 runs (96 atoms): from 71 s (3×3×3 k-mesh, spin-polarised) to 6.0 min (180 k-points) on 16 vCPUs (AMD EPYC), summing to 31 min.", "r²SCAN relaxation in a fixed cell, 10 runs (96 atoms, 3×3×3 k-mesh): from 53 s (5 steps) to 2.6 min (6 steps) on 16 vCPUs (AMD EPYC), summing to 16 min.", "Together these used 13 vCPU-hours.", "Its runs, timed or not, include those on the perfect crystal, but not any shared ones behind its elements' energies and its competing phases."]}}